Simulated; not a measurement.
{"material": "amorphous Hf₆₁Ti₃₉ oxide", "family": "amorphous high-κ oxides", "design": {"base": "Hf", "second": "Ti", "second_percent": 39, "third": null, "third_percent": 0, "fourth": null, "fourth_percent": 0, "nitrogen": 0}, "nominal_atomic_percent": {"Hf": 20.33, "O": 66.67, "Ti": 13.0}, "method": "One cell of this glass, which learned potentials quenched from the melt and DFT then relaxed. One cell's values scatter about the glass's. Springs kept the hot anions from pairing. So fast a quench leaves more disorder than a real glass has, and the composition may really crystallise or unmix. VASP then calculated the cells in r²SCAN+rVV10 at one k-point, without spin. A cell counts as relaxed if no force is over 0.15 eV/Å. A learned potential proposes how the ions follow a strain or a field, and directions in which it slides are pinned. That can leave one cell's modulus a fifth too high. The moduli are Voigt's averages, an upper bound. Neighbours are counted within 1.32 times the cation's usual distance to its three nearest anions, and their means are over the cations. The mean bond length averages each kind of bond's median. The formation energy is from the elements' crystals and molecules, whose runs had their own cutoff and k-meshes, with no correction. The electrons' responses are plain r²SCAN's. The spectrum is of independent electrons on a finer mesh, with the empty bands raised by HSE06's shift. Tauc's line is fitted where α is 30,000 to 200,000 per cm, and no gap is given where it ends well below the cells' lowest transitions. The index is at 633 nm, from ε∞ in a finite field, with that spectrum's dispersion.", "check_against_measurements": {"summary": "Against measurements on dense films and bulk glasses of oxides and oxynitrides, this method's mean error, and its root-mean-square error in a change, were: density 1% low and 5% (45 cases); Young's modulus 18% low and 21% (29 cases); index 1% high and 3% (34 cases); dielectric constant κ 3% low and 37% (76 cases); Tauc gap 13% low and 23% (31 cases, and 1 with no value). Over amorphous materials of all sorts, they were 1% high and 2% for 50 bond lengths, and 1% high and 13% for 53 coordination numbers. No formation energy or thermal conductivity was compared.", "properties": {"density": {"bar": "met", "least_change_taken_as_resolved": "12%"}, "Young's modulus": {"bar": "missed, with an error in a change of 21% (23% among films), against a bar of 11% and 64% for predicting no change", "least_change_taken_as_resolved": "26%"}, "refractive index": {"bar": "missed, with an error in a change of 4.1% among films, against a bar of 3.5% and 19% for predicting no change", "least_change_taken_as_resolved": "7%"}, "dielectric constant κ": {"bar": "missed, with an error in a change of 37% (45% among films), against a bar of 15% and 90% for predicting no change", "least_change_taken_as_resolved": "57%"}, "Tauc gap": {"bar": "missed, with an error in a change of 23%, against a bar of 9% and 39% for predicting no change", "least_change_taken_as_resolved": "26%"}, "mean bond length": {"bar": "missed, with an error in a change of 2.7% among films, against a bar of 2% and 22% for predicting no change", "least_change_taken_as_resolved": "4%"}, "mean coordination number": {"bar": "missed, with an error in a change of 13% (15% among films), against a bar of 10% and 69% for predicting no change", "least_change_taken_as_resolved": "17%"}}}, "atoms_in_the_cell": {"Hf": 20, "O": 66, "Ti": 13}, "density_g_per_cm3": 7.469, "youngs_modulus_gpa": 155.135, "mean_coordination": 6.212, "mean_bond_length_angstrom": 2.051, "formation_energy_ev_per_atom": -3.554, "static_dielectric_constant": 24.15, "refractive_index": 2.231, "tauc_gap_ev": 4.15, "bulk_modulus_gpa": 147.741, "shear_modulus_gpa": 58.542, "electronic_dielectric_constant": 4.765, "hse06_gap_between_levels_at_gamma_ev": 3.933, "failures": [], "structure_from_the_learned_potential": {"cubic_cell_side_angstrom": 10.546, "positions_angstrom": {"Hf": [[5.101, 3.033, 5.008], [9.997, 8.329, 3.527], [2.145, 3.273, 4.029], [5.441, 9.326, 2.174], [2.608, 8.164, 8.174], [2.97, 0.918, 6.419], [7.497, 0.401, 0.129], [1.44, 3.247, 10.51], [9.05, 5.174, 8.637], [6.236, 7.76, 8.284], [6.177, 2.554, 8.488], [7.482, 0.213, 5.367], [0.65, 6.314, 5.799], [2.444, 8.842, 4.51], [8.901, 7.997, 0.439], [4.181, 3.304, 1.035], [0.539, 0.07, 9.582], [3.942, 0.067, 9.768], [6.966, 2.585, 2.417], [3.638, 4.412, 7.595]], "O": [[2.328, 3.029, 8.453], [0.174, 1.497, 8.207], [8.483, 1.613, 1.36], [7.533, 6.209, 7.487], [3.341, 1.855, 10.448], [9.042, 10.077, 4.157], [7.325, 4.77, 1.924], [7.403, 4.132, 9.152], [6.219, 2.991, 0.487], [0.356, 4.483, 4.708], [5.808, 4.154, 6.694], [0.851, 9.785, 3.4], [4.913, 5.231, 1.194], [10.141, 6.552, 7.6], [2.108, 7.585, 6.326], [1.122, 7.268, 3.989], [4.486, 8.822, 8.508], [8.158, 1.659, 9.134], [5.283, 6.96, 6.657], [1.374, 10.238, 5.728], [5.668, 5.142, 4.169], [9.382, 3.578, 7.054], [4.799, 3.907, 9.2], [3.508, 1.745, 4.593], [3.29, 7.037, 1.632], [5.003, 3.049, 2.878], [4.52, 2.023, 7.109], [8.802, 3.109, 3.27], [0.109, 4.102, 9.207], [6.95, 7.262, 4.798], [2.77, 4.739, 0.106], [9.255, 1.674, 5.444], [5.831, 0.725, 9.42], [6.162, 0.648, 1.744], [8.476, 6.102, 10.363], [2.052, 10.047, 0.222], [0.435, 1.543, 0.464], [8.62, 7.284, 2.459], [2.521, 10.439, 8.264], [8.168, 5.03, 4.985], [2.403, 2.964, 2.011], [1.571, 4.925, 7.008], [6.147, 9.692, 4.132], [1.382, 2.26, 5.956], [0.245, 8.171, 1.395], [7.233, 9.023, 0.858], [5.931, 7.278, 2.404], [4.085, 7.5, 4.313], [8.202, 8.298, 8.81], [3.446, 6.244, 8.455], [3.898, 9.695, 5.758], [9.029, 10.25, 6.962], [0.571, 1.893, 3.502], [7.131, 1.641, 6.87], [4.466, 9.236, 0.488], [0.457, 8.864, 8.39], [9.368, 9.968, 10.377], [3.454, 4.087, 5.574], [6.688, 1.833, 4.35], [9.751, 7.865, 5.568], [5.756, 6.543, 9.854], [6.582, 9.267, 6.65], [2.325, 7.6, 10.114], [3.326, 9.363, 2.728], [2.853, 5.084, 3.39], [0.014, 3.92, 1.309]], "Ti": [[5.441, 8.476, 5.397], [6.65, 4.973, 0.159], [6.628, 5.728, 5.975], [2.159, 8.553, 1.277], [9.492, 8.442, 7.447], [3.758, 6.26, 10.433], [9.292, 3.622, 4.948], [7.16, 6.255, 3.187], [0.818, 3.322, 7.462], [8.951, 1.555, 7.504], [0.115, 0.548, 4.683], [4.21, 6.093, 3.067], [10.101, 2.387, 1.948]]}}, "structure_relaxed_by_dft": {"cubic_cell_side_angstrom": 10.527, "positions_angstrom": {"Hf": [[5.103, 3.009, 4.999], [9.989, 8.33, 3.495], [2.146, 3.254, 4.014], [5.464, 9.301, 2.166], [2.599, 8.143, 8.156], [2.948, 0.937, 6.435], [7.489, 0.404, 0.121], [1.438, 3.248, 10.479], [9.027, 5.164, 8.611], [6.235, 7.768, 8.269], [6.151, 2.541, 8.499], [7.472, 0.199, 5.365], [0.648, 6.3, 5.772], [2.432, 8.824, 4.519], [8.893, 7.986, 0.434], [4.167, 3.287, 1.033], [0.54, 0.064, 9.559], [3.927, 0.045, 9.761], [6.953, 2.575, 2.409], [3.644, 4.41, 7.568]], "O": [[2.332, 3.011, 8.414], [0.165, 1.49, 8.192], [8.472, 1.612, 1.36], [7.521, 6.215, 7.472], [3.333, 1.854, 10.407], [9.023, 10.068, 4.136], [7.305, 4.755, 1.919], [7.38, 4.131, 9.123], [6.206, 2.966, 0.471], [0.372, 4.471, 4.69], [5.783, 4.146, 6.693], [0.865, 9.786, 3.415], [4.91, 5.206, 1.19], [10.123, 6.529, 7.567], [2.108, 7.56, 6.307], [1.121, 7.26, 3.973], [4.478, 8.815, 8.503], [8.135, 1.674, 9.124], [5.266, 6.95, 6.655], [1.37, 10.222, 5.744], [5.659, 5.119, 4.173], [9.362, 3.571, 7.038], [4.786, 3.921, 9.2], [3.504, 1.725, 4.596], [3.3, 7.012, 1.63], [4.993, 3.037, 2.879], [4.509, 2.024, 7.123], [8.782, 3.117, 3.253], [0.115, 4.103, 9.174], [6.935, 7.245, 4.797], [2.763, 4.731, 0.102], [9.218, 1.674, 5.435], [5.815, 0.703, 9.417], [6.155, 0.642, 1.741], [8.464, 6.096, 10.33], [2.043, 10.053, 0.239], [0.43, 1.547, 0.447], [8.595, 7.284, 2.443], [2.506, 10.415, 8.261], [8.167, 5.029, 4.983], [2.379, 2.945, 1.996], [1.585, 4.925, 6.988], [6.128, 9.67, 4.133], [1.366, 2.253, 5.936], [0.243, 8.19, 1.395], [7.202, 8.997, 0.841], [5.929, 7.247, 2.405], [4.08, 7.485, 4.319], [8.194, 8.295, 8.797], [3.438, 6.237, 8.439], [3.887, 9.676, 5.778], [9.018, 10.233, 6.929], [0.553, 1.905, 3.512], [7.108, 1.629, 6.869], [4.421, 9.187, 0.515], [0.458, 8.836, 8.37], [9.346, 9.954, 10.353], [3.443, 4.056, 5.554], [6.693, 1.827, 4.346], [9.743, 7.864, 5.539], [5.742, 6.542, 9.843], [6.579, 9.24, 6.653], [2.331, 7.6, 10.098], [3.325, 9.335, 2.736], [2.85, 5.066, 3.379], [0.003, 3.927, 1.294]], "Ti": [[5.402, 8.468, 5.396], [6.635, 4.971, 0.147], [6.603, 5.726, 5.97], [2.198, 8.558, 1.286], [9.477, 8.423, 7.414], [3.763, 6.248, 10.411], [9.281, 3.612, 4.923], [7.169, 6.238, 3.189], [0.82, 3.332, 7.442], [8.929, 1.574, 7.487], [0.116, 0.55, 4.69], [4.211, 6.073, 3.063], [10.087, 2.387, 1.933]]}}, "run_times": ["melt and quench on the learned potential PET-MAD-S 1.6, 4 runs (99 to 102 atoms): 3,367 to 4,550 s each on 4 vCPUs (Intel Xeon).", "r²SCAN+rVV10 relaxation in VASP, 6 runs (99 to 102 atoms): 346 to 3,663 s each on 16 vCPUs (AMD EPYC, Intel Xeon).", "r²SCAN response to a field in VASP, 4 runs (99 to 102 atoms): 944 to 1,798 s each on 16 vCPUs (AMD EPYC, Intel Xeon).", "r²SCAN+rVV10 force constants in VASP, 4 runs (99 to 102 atoms): 706 to 1,982 s each on 16 vCPUs (AMD EPYC, Intel Xeon).", "r²SCAN+rVV10 elastic constants in VASP, 5 runs (99 to 102 atoms): 1,072 to 2,929 s each on 16 vCPUs (AMD EPYC, Intel Xeon).", "HSE06 levels in VASP, 4 runs (99 to 102 atoms): 196 to 317 s each on 16 vCPUs (AMD EPYC, Intel Xeon).", "r²SCAN optical spectrum in VASP, 4 runs (99 to 102 atoms): 543 to 970 s each on 16 vCPUs (AMD EPYC, Intel Xeon).", "melt and quench on the learned potential PET-MAD-S 1.6 (with VASP's single points, to correct its pressure), 2 runs (99 atoms): 9,377 to 10,310 s each on 4 vCPUs (AMD EPYC).", "r²SCAN+rVV10 elastic constants in VASP, with no result: 1,361 s on 16 vCPUs (AMD EPYC)."]}